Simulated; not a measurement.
{"formula": "Pt2AgSi4", "space_group": "R-3m", "property": "orbital make-up of the electronic states", "method": {"name": "r²SCAN, with Löwdin's projections of the states", "program": "our DFT code", "known_error": "In our tests on 61 crystals, our DFT code and VASP agreed within 0.05 eV on a centre and 1 point on a share nine times in ten, but another choice of orbitals often changes a share by 10 to 60% of itself, and typically moves a centre by 0.1 eV, or by 0.3 for an early metal's d and 0.7 for a metal's p."}, "notes": ["Our DFT code projects the states on free atoms' orbitals, made orthogonal by Löwdin's method, and our own script averages over energy, so counts and shares are approximate.", "A shell's centre is the mean energy of the middle 80% of its filled states, over all its element's atoms, and its marks are the means around their 10% and 90% points. Its count includes its share of the bonds, so a formally empty shell has one too.", "Energies are from the Fermi level, and states are counted down to −12 eV, or −17 for Si 3p. A shell may have gaps between its marks, so its centre is a mean and needn't be a level. Weight in a distant band can pull a mark far out, and the centre too.", "Densities of states are of both spins, and are converged to about 5%, except beside narrow peaks and in dips. Those at the Fermi level are averaged over about 0.1 eV, so beside a steep edge they take in its tail.", "The rest of the states lies in shells that aren't named, such as most elements' outer s, or in no orbital, as between the atoms. Most metals' empty p shells aren't projected on, so their neighbours' counts and shares take in part of that weight.", "These states are calculated without spin–orbit coupling, which would split Pt 5d."], "structure": {"cell": {"a": 3.975, "c": 25.892}, "sites": [["Pt", "6c", 0, 0, 0.1041], ["Ag", "3a", 0, 0, 0], ["Si", "6c", 0, 0, 0.1983], ["Si", "6c", 0, 0, 0.3982]], "relaxed_in": "r²SCAN", "starting_structure": "a calculated one from the Alexandria database"}, "values": {"filled_shells": {"Pt 5d": {"electrons_per_atom": 8.9, "centre_eV": -5.33, "lower_mark_eV": -7.8, "upper_mark_eV": -3.0}, "Ag 4d": {"electrons_per_atom": 9.7, "centre_eV": -5.07, "lower_mark_eV": -6.5, "upper_mark_eV": -3.8}, "Si 3p": {"electrons_per_atom": 2.7, "centre_eV": -4.4, "lower_mark_eV": -8.9, "upper_mark_eV": -0.9}}, "states_at_the_fermi_level_per_eV_per_atom": 0.28, "mean_states_per_eV_per_atom_in_ranges_from_the_fermi_level": {"−1.5 to 0 eV": 0.32, "−0.3 to 0 eV": 0.28, "0 to 0.3 eV": 0.24, "0 to 1.5 eV": 0.26}, "shares_at_the_fermi_level_percent": {"Si 3p": 55, "Pt 5d": 14, "Ag 4d": 4, "the rest": 26}, "states_at_the_fermi_level_per_eV_per_atom_of_its_element": {"Pt 5d": 0.14, "Ag 4d": 0.081, "Si 3p": 0.27}}, "ground_state": {"method": "r²SCAN", "program": "our DFT code", "energy_above_hull_meV_per_atom": 98, "magnetic_order": "none"}, "notes_on_the_results": {"notes": ["Within 1.5 eV of the Fermi level the density of states, per eV and atom and averaged over about 0.1 eV, is highest (0.44) at −1.25 eV. Within 1.5 eV of the Fermi level it is lowest (0.23) at the upper end of that range."]}, "run_times": {"this_property": ["Our DFT code, r²SCAN single point with density of states (7 atoms, 10×10×10 k-mesh, 19×19×19 k-mesh for the density of states): 17 s on 16 vCPUs (AMD EPYC)."]}}